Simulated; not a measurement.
{"formula": "Cs3Sc3TiS8", "space_group": "R-3m", "property": "electric field gradients and quadrupole couplings", "method": {"name": "r²SCAN+rVV10", "program": "dft", "known_error": "In our tests on 74 crystals, 83 quadrupole couplings of various elements lay typically 10% from the measured ones, and within 25% four times in five, though small ones can be far off."}, "notes": ["The gradients are for atoms at rest. Vzz is the tensor's principal value of largest size. A coupling is the size of eQVzz/h, for the isotope's tabulated quadrupole moment Q (Stone, IAEA, INDC(NDS)-0833, 2021). A site's number counts its element's sites in the structure's order.", "The remaining notes are on the crystal's structure and ground state.", "The gap in r²SCAN+rVV10 is typically 20 to 30% too narrow, by our tests."], "caution": "Some of these results are doubtful; see the notes after them.", "values": {"sites": {"Cs": {"Vzz_1e21_V_per_m2": -19.3, "asymmetry": 0.38, "isotope": "133Cs", "quadrupole_coupling_size_MHz": 1.6, "highest_NQR_line_MHz": 0.338}, "Sc": {"Vzz_1e21_V_per_m2": -0.82, "asymmetry": 0.93, "Vzz_axis": "towards a neighbouring S", "isotope": "45Sc", "quadrupole_coupling_size_MHz": 4.35, "highest_NQR_line_MHz": 0.846}, "Ti": {"Vzz_1e21_V_per_m2": 0.27, "asymmetry": 0.0, "isotope": "49Ti", "quadrupole_coupling_size_MHz": 1.62, "highest_NQR_line_MHz": 0.347}, "S1": {"Vzz_1e21_V_per_m2": 0.025, "asymmetry": 0.0, "isotope": "33S", "quadrupole_coupling_size_MHz": 0.043, "highest_NQR_line_MHz": 0.021}, "S2": {"Vzz_1e21_V_per_m2": 2.85, "asymmetry": 0.07, "isotope": "33S", "quadrupole_coupling_size_MHz": 4.79, "highest_NQR_line_MHz": 2.39}}}, "structure": {"cell": {"a": 7.478, "c": 24.234}, "sites": [["Cs", "9d", 0.5, 0, 0.5], ["Sc", "9e", 0.5, 0, 0], ["Ti", "3a", 0, 0, 0], ["S", "6c", 0, 0, 0.2755], ["S", "18h", 0.1598, 0.8402, 0.0566]], "relaxed_in": "r²SCAN+rVV10", "starting_structure": "a calculated one from the Alexandria database"}, "ground_state": {"method": "r²SCAN+rVV10", "program": "dft", "energy_above_hull_meV_per_atom": 47, "magnetic_order": "none"}, "notes_on_the_results": {"notes": ["Where the asymmetry is near 1, Vzz's sign and axis say little."]}, "run_times": {"this_property": ["r²SCAN+rVV10 single point with electric field gradients (15 atoms, 100 k-points): 35 s on 4 vCPUs (Intel Xeon)."]}}